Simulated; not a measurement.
{"material": "amorphous LaYO₃ on monolayer WS₂", "family": "amorphous insulators on monolayer channels", "design": {"channel": "WS2", "host": "Y", "guest": "La", "share": 0.5, "nitrogen": 0}, "what": "one periodic stack of amorphous LaYO₃ and monolayer WS₂, with two interfaces", "formula": "La21W12Y21H8O67S24", "method": "A stack is periodic, with one perfect trigonal prismatic sheet of 12 formula units between the two faces of a film of the insulator. The film was melted and quenched alone by the learned potential PET-MAD, with every mass set to 25 u, and four hydrogens on each face, which extra anions balance (two H₂O in an oxide). Restraints kept it within 21 Å, the anions apart, and each hydrogen on an anion near its face. That potential, with D3's dispersion, laid the sheet on the film and set the stack's height. Then r²SCAN+rVV10 relaxed its atoms for up to about eight steps at Γ, and r²SCAN at one other k-point lined up the sheet and the film's middle by the potentials at their atoms. The insulator's edges are medians over 6 cells of the glass alone, which PET-MAD quenched and r²SCAN relaxed. They are from PBE0 with 1/ε∞ of exact exchange, in one snapshot of PET-MAD's zero-point and 300 K vibrations. The sheet is cut from the 2H crystal, as r²SCAN+rVV10 relaxes that. Its edges are the free sheet's in HSE06, each moved as spin–orbit coupling moves r²SCAN's. The code is our DFT code, but for the crystal, the spin–orbit shifts and the glass's ε∞, which are VASP's.", "check_against_measurements": {"summary": "This method failed its check, against 20 barriers for holes by photoemission on MoS₂ and WS₂ of one or more layers. A change of insulator was 1.31 eV off (root mean square), where 0.5 was allowed and predicting no change gives 1.28. The values were 1.0 eV off, and the worst, one each of TiO₂ and ZnO, 2.5 eV. Three changes of channel on silica were 0.95 eV off, against 0.57. Six conduction edges by internal photoemission were from 0.4 eV too low to 1.4 eV too high. These figures are from before hydrogen was tethered to the anions in the melt. The channel's gap, which the barrier for electrons subtracts, is unchecked, as are the density, the permittivity and the bonds.", "properties": {}}, "caveats": ["The barriers rest on the dipoles of the film's faces, which the potential and the assumed amount of hydrogen set, and the standard errors leave that out. The potential feels no long-range field, and nothing keeps a film unpolarised. So a stack's barriers are for the film's middle, between faces whose own can differ by 2 eV. An insulator that is grown on a sheet may meet it quite differently, and its screening of the sheet's gap isn't included.", "A stack has a gap if r²SCAN gives it over 0.3 eV at its one k-point. The others are averaged in, and the mean is unsound if they are the majority.", "By our own rule, a cell is partly crystallised if its cations' strongest Bragg peak is over half a perfect crystal's. Glassy ones have 0.15 to 0.4 of it, and some lie between.", "The hybrid's gaps of these glasses can miss those of real films by about 2 eV either way. Silica's is 9.9 eV against a measured 8.9 (Afanas'ev and Stesmans, 2000).", "The quick quench leaves defects in some films, such as molecules of water, or silicon with under four anions."], "against_photoemission": "This very pair wasn't compared. In the check's Y₂O₃ on monolayer WS₂, the barrier for holes is 1.40 eV below one group's measured value. This design may miss by another amount.", "this_stack": {"electron_barrier_ev": 3.303, "hole_barrier_ev": -0.008, "r2scan_gap_at_one_k_point_ev": 1.011}, "mean_of_all_stacks": {"electron_barrier_ev": 3.255, "hole_barrier_ev": 0.04, "percent_with_a_gap": 100.0}, "partly_crystallised": false, "strongest_bragg_peak_of_the_cations": 0.426, "closest_pair_across_without_hydrogen": {"atoms": "S–O", "angstrom": 2.84}, "hydrogens_on_no_anion": 0, "quench_ps": 14.4, "structure_from_learned_potential": {"lattice_angstrom": [[10.97, 0.0, 0.0], [-5.485, 9.5, 0.0], [0.0, 0.0, 25.24]], "sites_fractional": [["W", 0.1446, 0.6255, 0.056], ["S", 0.8112, 0.2927, 0.9946], ["S", 0.8122, 0.2928, 0.1177], ["W", 0.3122, 0.9601, 0.0551], ["S", 0.9784, 0.6246, 0.9939], ["S", 0.9792, 0.6278, 0.1176], ["W", 0.1464, 0.1277, 0.0548], ["S", 0.8115, 0.7912, 0.9939], ["S", 0.8154, 0.7956, 0.1175], ["W", 0.3134, 0.4599, 0.0572], ["S", 0.9792, 0.1277, 0.9929], ["S", 0.9791, 0.1259, 0.1163], ["W", 0.4803, 0.7932, 0.0561], ["S", 0.1478, 0.4597, 0.995], ["S", 0.1448, 0.4596, 0.1183], ["W", 0.4792, 0.2934, 0.056], ["S", 0.1466, 0.9612, 0.9929], ["S", 0.1455, 0.9605, 0.116], ["W", 0.6467, 0.6266, 0.057], ["S", 0.3145, 0.2957, 0.9937], ["S", 0.3116, 0.2915, 0.118], ["W", 0.8124, 0.9596, 0.055], ["S", 0.4804, 0.6254, 0.9962], ["S", 0.4796, 0.6278, 0.119], ["W", 0.6453, 0.1252, 0.0558], ["S", 0.3133, 0.7924, 0.9937], ["S", 0.3106, 0.7931, 0.1165], ["W", 0.8119, 0.4599, 0.0562], ["S", 0.4797, 0.127, 0.9941], ["S", 0.4782, 0.1253, 0.1176], ["W", 0.9795, 0.7931, 0.055], ["S", 0.6453, 0.4606, 0.9942], ["S", 0.6456, 0.4591, 0.1184], ["W", 0.979, 0.2933, 0.0558], ["S", 0.6446, 0.9586, 0.9933], ["S", 0.6476, 0.9605, 0.1175], ["O", 0.0792, 0.8315, 0.7627], ["O", 0.44, 0.3132, 0.3814], ["O", 0.3722, 0.6315, 0.412], ["O", 0.1111, 0.4353, 0.6611], ["Y", 0.3176, 0.9353, 0.2665], ["La", 0.9869, 0.559, 0.6913], ["Y", 0.879, 0.9078, 0.3556], ["O", 0.7167, 0.3675, 0.7532], ["O", 0.5493, 0.4104, 0.6222], ["O", 0.6231, 0.577, 0.4448], ["O", 0.5421, 0.6389, 0.7943], ["Y", 0.1769, 0.909, 0.3945], ["La", 0.9785, 0.1657, 0.6679], ["O", 0.3877, 0.339, 0.7667], ["O", 0.072, 0.2225, 0.7556], ["O", 0.1935, 0.3466, 0.3315], ["La", 0.01, 0.3841, 0.5613], ["Y", 0.6044, 0.8766, 0.2874], ["La", 0.2148, 0.6029, 0.8787], ["O", 0.1387, 0.0617, 0.6805], ["O", 0.4441, 0.9139, 0.595], ["O", 0.6953, 0.4609, 0.5302], ["O", 0.4906, 0.1751, 0.6702], ["O", 0.0171, 0.4612, 0.27], ["O", 0.2217, 0.3975, 0.8474], ["Y", 0.7389, 0.3464, 0.8374], ["O", 0.4461, 0.6548, 0.8884], ["O", 0.9728, 0.5227, 0.4963], ["O", 0.2797, 0.8254, 0.4487], ["La", 0.9804, 0.1833, 0.8398], ["O", 0.7783, 0.6768, 0.3207], ["O", 0.09, 0.2336, 0.2374], ["La", 0.9067, 0.5627, 0.3361], ["O", 0.5705, 0.7106, 0.5855], ["O", 0.7519, 0.1531, 0.8148], ["La", 0.2707, 0.9459, 0.6454], ["O", 0.4174, 0.156, 0.2839], ["La", 0.5578, 0.5709, 0.3573], ["O", 0.8088, 0.9195, 0.8758], ["O", 0.0138, 0.7517, 0.6415], ["La", 0.1875, 0.256, 0.4181], ["O", 0.1266, 0.0546, 0.8413], ["O", 0.8095, 0.9145, 0.6536], ["O", 0.0733, 0.3424, 0.473], ["O", 0.554, 0.8839, 0.4958], ["O", 0.1712, 0.7711, 0.3215], ["O", 0.3733, 0.0466, 0.7789], ["Y", 0.5406, 0.3331, 0.4647], ["O", 0.5229, 0.8697, 0.7506], ["O", 0.9508, 0.3935, 0.8793], ["Y", 0.5012, 0.879, 0.4119], ["O", 0.2446, 0.7402, 0.6848], ["Y", 0.5623, 0.4104, 0.7085], ["O", 0.1209, 0.0448, 0.3462], ["Y", 0.946, 0.8263, 0.8319], ["O", 0.2596, 0.5771, 0.5405], ["La", 0.8514, 0.2794, 0.4362], ["O", 0.0494, 0.4969, 0.3842], ["O", 0.1674, 0.5941, 0.789], ["O", 0.86, 0.4573, 0.6199], ["Y", 0.1724, 0.5878, 0.4581], ["La", 0.2599, 0.463, 0.75], ["Y", 0.4006, 0.9795, 0.5135], ["O", 0.9629, 0.7629, 0.4046], ["O", 0.7457, 0.4222, 0.4113], ["La", 0.0373, 0.9912, 0.528], ["La", 0.6786, 0.9638, 0.5797], ["Y", 0.2885, 0.8164, 0.7679], ["O", 0.4622, 0.651, 0.2921], ["O", 0.6536, 0.8353, 0.3719], ["La", 0.4653, 0.4643, 0.8571], ["Y", 0.9455, 0.8496, 0.6995], ["Y", 0.2389, 0.1934, 0.2855], ["O", 0.1657, 0.9958, 0.2338], ["Y", 0.6322, 0.7522, 0.7195], ["Y", 0.2216, 0.1199, 0.7619], ["O", 0.3858, 0.8541, 0.8506], ["O", 0.1786, 0.0552, 0.4572], ["O", 0.4554, 0.8757, 0.2242], ["O", 0.0726, 0.1891, 0.5824], ["O", 0.3724, 0.3704, 0.5006], ["O", 0.7522, 0.1497, 0.6514], ["Y", 0.8393, 0.6106, 0.4697], ["Y", 0.9479, 0.2279, 0.3083], ["La", 0.3456, 0.0381, 0.8722], ["O", 0.4406, 0.5635, 0.6879], ["La", 0.3397, 0.2688, 0.5801], ["O", 0.7784, 0.5827, 0.8586], ["La", 0.4932, 0.6299, 0.4992], ["O", 0.4824, 0.959, 0.3308], ["O", 0.2256, 0.9915, 0.5638], ["Y", 0.5785, 0.8333, 0.8377], ["O", 0.1082, 0.7871, 0.8813], ["La", 0.6214, 0.1181, 0.73], ["La", 0.2402, 0.5796, 0.3207], ["La", 0.3472, 0.6541, 0.6242], ["O", 0.5312, 0.1089, 0.4337], ["O", 0.8332, 0.8746, 0.7703], ["O", 0.851, 0.7782, 0.5249], ["O", 0.9362, 0.1364, 0.3907], ["O", 0.744, 0.6299, 0.6969], ["O", 0.5287, 0.2667, 0.8691], ["Y", 0.6608, 0.2773, 0.5951], ["La", 0.7557, 0.6269, 0.5988], ["O", 0.4813, 0.1949, 0.5384], ["O", 0.7792, 0.2019, 0.5376], ["Y", 0.5599, 0.1977, 0.3513], ["O", 0.7788, 0.2662, 0.3349], ["O", 0.8309, 0.0019, 0.2869], ["H", 0.0433, 0.1727, 0.2078], ["H", 0.4424, 0.8315, 0.1903], ["H", 0.0669, 0.938, 0.2267], ["H", 0.02, 0.4556, 0.232], ["H", 0.7932, 0.5855, 0.8964], ["H", 0.8063, 0.9116, 0.9139], ["H", 0.0735, 0.7667, 0.9172], ["H", 0.9266, 0.3714, 0.9163]]}, "structure_after_r2scan": {"lattice_angstrom": [[10.97, 0.0, 0.0], [-5.485, 9.5, 0.0], [0.0, 0.0, 25.24]], "sites_fractional": [["W", 0.1286, 0.5842, 0.0597], ["S", 0.7953, 0.2508, 0.9985], ["S", 0.7958, 0.2514, 0.1229], ["W", 0.2956, 0.9187, 0.0602], ["S", 0.9614, 0.5841, 0.9977], ["S", 0.9629, 0.5857, 0.1221], ["W", 0.1297, 0.0857, 0.0607], ["S", 0.7947, 0.7502, 0.9977], ["S", 0.7976, 0.7531, 0.1222], ["W", 0.297, 0.4188, 0.0613], ["S", 0.9642, 0.0869, 0.998], ["S", 0.9617, 0.0842, 0.1224], ["W", 0.4633, 0.7508, 0.0603], ["S", 0.1309, 0.4177, 0.9983], ["S", 0.1289, 0.419, 0.1228], ["W", 0.4628, 0.2519, 0.0607], ["S", 0.1305, 0.9215, 0.9979], ["S", 0.1281, 0.9171, 0.1219], ["W", 0.629, 0.5846, 0.0611], ["S", 0.2969, 0.2527, 0.9984], ["S", 0.2962, 0.2511, 0.1234], ["W", 0.7963, 0.9186, 0.0595], ["S", 0.4631, 0.5837, 0.9989], ["S", 0.4633, 0.5856, 0.1237], ["W", 0.629, 0.0841, 0.0605], ["S", 0.2973, 0.7523, 0.9981], ["S", 0.2939, 0.7499, 0.1214], ["W", 0.7954, 0.4181, 0.0604], ["S", 0.463, 0.0856, 0.9983], ["S", 0.4621, 0.0844, 0.1228], ["W", 0.9631, 0.7522, 0.0595], ["S", 0.6288, 0.4186, 0.9984], ["S", 0.6295, 0.418, 0.1231], ["W", 0.9628, 0.2519, 0.0606], ["S", 0.6281, 0.9174, 0.9976], ["S", 0.6309, 0.9179, 0.1222], ["O", 0.0794, 0.8357, 0.7627], ["O", 0.4434, 0.3273, 0.3748], ["O", 0.3821, 0.6509, 0.4101], ["O", 0.1119, 0.4453, 0.6609], ["Y", 0.3255, 0.954, 0.266], ["La", 0.9884, 0.5708, 0.6895], ["Y", 0.8895, 0.9266, 0.3522], ["O", 0.7208, 0.3771, 0.7524], ["O", 0.5499, 0.4201, 0.6192], ["O", 0.6297, 0.5918, 0.4393], ["O", 0.5329, 0.6466, 0.7922], ["Y", 0.1846, 0.928, 0.3937], ["La", 0.9844, 0.1777, 0.6664], ["O", 0.3928, 0.3484, 0.7658], ["O", 0.0768, 0.2289, 0.7557], ["O", 0.2083, 0.3713, 0.3292], ["La", 0.0109, 0.397, 0.5593], ["Y", 0.6168, 0.9039, 0.2858], ["La", 0.2216, 0.6081, 0.8778], ["O", 0.1406, 0.0695, 0.6807], ["O", 0.4559, 0.9337, 0.5937], ["O", 0.6969, 0.4769, 0.5263], ["O", 0.4943, 0.1876, 0.6708], ["O", 0.0315, 0.4817, 0.2674], ["O", 0.2257, 0.4048, 0.8488], ["Y", 0.7432, 0.3536, 0.8359], ["O", 0.4604, 0.6644, 0.8921], ["O", 0.981, 0.5458, 0.495], ["O", 0.2889, 0.8437, 0.4464], ["La", 0.9836, 0.1908, 0.8382], ["O", 0.7869, 0.6967, 0.3176], ["O", 0.1026, 0.2453, 0.2348], ["La", 0.9172, 0.5836, 0.3336], ["O", 0.5742, 0.7259, 0.5858], ["O", 0.76, 0.1649, 0.8136], ["La", 0.2748, 0.96, 0.643], ["O", 0.4344, 0.1768, 0.2788], ["La", 0.5641, 0.5902, 0.3534], ["O", 0.8131, 0.9293, 0.8768], ["O", 0.0139, 0.7649, 0.64], ["La", 0.1946, 0.2759, 0.4171], ["O", 0.1308, 0.0589, 0.841], ["O", 0.8119, 0.9242, 0.6549], ["O", 0.0766, 0.36, 0.4719], ["O", 0.5626, 0.9004, 0.4934], ["O", 0.176, 0.7903, 0.3196], ["O", 0.3748, 0.0537, 0.7801], ["Y", 0.5457, 0.3481, 0.4603], ["O", 0.5275, 0.8814, 0.7497], ["O", 0.9503, 0.3987, 0.882], ["Y", 0.5097, 0.8989, 0.41], ["O", 0.2475, 0.7529, 0.6843], ["Y", 0.5649, 0.418, 0.7057], ["O", 0.1334, 0.0625, 0.3428], ["Y", 0.9496, 0.8323, 0.8311], ["O", 0.2683, 0.5913, 0.5386], ["La", 0.8581, 0.2965, 0.4329], ["O", 0.057, 0.5146, 0.3831], ["O", 0.1739, 0.604, 0.79], ["O", 0.8578, 0.468, 0.6186], ["Y", 0.1802, 0.6057, 0.4579], ["La", 0.2632, 0.4738, 0.7472], ["Y", 0.4097, 0.9945, 0.5119], ["O", 0.97, 0.7831, 0.4025], ["O", 0.7504, 0.4378, 0.4068], ["La", 0.0394, 0.999, 0.5273], ["La", 0.6891, 0.979, 0.5779], ["Y", 0.2927, 0.8247, 0.7668], ["O", 0.4726, 0.6795, 0.2868], ["O", 0.6636, 0.8589, 0.3676], ["La", 0.4702, 0.4718, 0.8532], ["Y", 0.9469, 0.8593, 0.6997], ["Y", 0.2603, 0.2202, 0.287], ["O", 0.1796, 0.0206, 0.2309], ["Y", 0.6331, 0.7612, 0.7167], ["Y", 0.2254, 0.13, 0.761], ["O", 0.3892, 0.8585, 0.8512], ["O", 0.1797, 0.0721, 0.4554], ["O", 0.4548, 0.8868, 0.2197], ["O", 0.0693, 0.1967, 0.5801], ["O", 0.3776, 0.3873, 0.4947], ["O", 0.7587, 0.1625, 0.6492], ["Y", 0.8435, 0.6272, 0.4665], ["Y", 0.9625, 0.2501, 0.3058], ["La", 0.3468, 0.0439, 0.8702], ["O", 0.4416, 0.5719, 0.6859], ["La", 0.344, 0.2872, 0.5741], ["O", 0.7768, 0.5896, 0.8568], ["La", 0.5098, 0.6504, 0.497], ["O", 0.4886, 0.9787, 0.3288], ["O", 0.23, 0.9977, 0.5605], ["Y", 0.5842, 0.8403, 0.8362], ["O", 0.1064, 0.7862, 0.8842], ["La", 0.6284, 0.1291, 0.7273], ["La", 0.251, 0.6026, 0.3213], ["La", 0.3522, 0.6692, 0.6217], ["O", 0.5398, 0.1271, 0.4304], ["O", 0.8293, 0.8752, 0.7718], ["O", 0.8412, 0.791, 0.5215], ["O", 0.9464, 0.1559, 0.3864], ["O", 0.7452, 0.6384, 0.696], ["O", 0.5347, 0.2736, 0.8712], ["Y", 0.661, 0.2877, 0.5925], ["La", 0.7597, 0.6387, 0.5972], ["O", 0.4838, 0.2101, 0.5346], ["O", 0.7807, 0.2184, 0.5351], ["Y", 0.5718, 0.2188, 0.3479], ["O", 0.7879, 0.2811, 0.3303], ["O", 0.8449, 0.023, 0.2824], ["H", 0.0428, 0.1577, 0.2168], ["H", 0.4222, 0.7911, 0.2086], ["H", 0.0786, 0.9637, 0.2326], ["H", 0.0385, 0.4764, 0.2296], ["H", 0.7897, 0.5909, 0.8948], ["H", 0.8087, 0.9225, 0.9149], ["H", 0.0573, 0.7507, 0.9173], ["H", 0.924, 0.3752, 0.9187]]}, "definitions": "The barrier for holes is the channel's valence edge less the insulator's, and that for electrons is the insulator's conduction edge less the channel's. By our own rule, the glass's valence edge passes over one filled level for every 20 anions, which in oxides usually puts it 0.2 to 0.7 eV under the highest, and with nitrogen can put it further. Its conduction edge passes over up to as many empty levels that are spread over fewer than ten atoms.", "run_times": ["r²SCAN and HSE06 on the channel in our DFT code, 2 runs (3 to 12 atoms): 22 to 28 s each on 16 vCPUs (AMD EPYC, Intel Xeon).", "melt, quench and vibrations of the glass with PET-MAD, 6 runs (95 atoms): 1,310 to 1,797 s each on 4 vCPUs (AMD EPYC).", "r²SCAN relaxation of the glass in our DFT code, 6 runs (95 atoms): 314 to 618 s each on 16 vCPUs (AMD EPYC, Intel Xeon).", "levels of the glass in our DFT code, once with HSE06 and twice with dielectric-dependent PBE0, 6 runs (95 atoms): 247 to 301 s each on 16 vCPUs (AMD EPYC).", "melt and quench of the film with PET-MAD, 16 runs (117 atoms): 1,186 to 2,096 s each on 4 vCPUs (AMD EPYC).", "relaxation of the sheet on the film with PET-MAD and D3, 16 runs (153 atoms): 379 to 645 s each on 4 vCPUs (AMD EPYC).", "r²SCAN+rVV10 relaxation of the stack in our DFT code, 16 runs (153 atoms): 76 to 275 s each on 16 vCPUs (AMD EPYC, Intel Xeon)."]}